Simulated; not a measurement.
{"formula": "ZnAs2", "space_group": "P2_1/c", "property": "Seebeck coefficient against doping and temperature", "of": {"carriers": "holes"}, "method": {"name": "Boltzmann equation at a constant relaxation time, on HSE06's bands with spin–orbit coupling, as our own script fitted them to its levels and r²SCAN's", "program": "The DFT code and BoltzTraP2 26.3.1", "known_error": "In our tests on 16 doped crystals with gaps under 1 eV in r²SCAN, it missed 66 measured coefficients by 20 μV/K in the median, and nine in ten by under 70. Our checks add no k-points between the lines that a note describes, so a value can occasionally be off by several times what they show, above all where many bands cross near an edge, as in a supercell."}, "notes": ["Each mass is that of one parabolic band with as many holes and the same conductivity or Seebeck coefficient. Those are of the holes alone, and count the undoped crystal's own among them.", "While one sign of carrier conducts, the coefficient depends on how the relaxation time changes with energy, and not on its length. The second set of values has scattering in proportion to the density of states, which in doped crystals missed measurements by more, nearly always falling short, and sometimes had the wrong sign.", "The highest power factor is sought among the dopings of 10¹⁷ to 10²¹ per cm³ that give the coefficient the carriers' own sign, and leave the Fermi level within 0.5 eV of the gap.", "Doping only moves the Fermi level in the static crystal's bands, which is crude at 10²¹ per cm³. Phonon drag and polarons are left out, and whether the crystal can be so doped or so heated isn't calculated."], "caution": "Some of these results are doubtful; see the notes after them.", "values": {"net_doping_per_cm3": [1e+18, 1e+19, 1e+20, 1e+21], "seebeck_coefficient_microvolt_per_K": {"300 K": [469, 274, 100, 24], "600 K": [554, 357, 170, 50], "900 K": [566, 410, 219, 74]}, "seebeck_coefficient_with_scattering_by_density_of_states_microvolt_per_K": {"300 K": [416, 226, 67, -13], "600 K": [502, 306, 121, -2], "900 K": [363, 350, 161, 19]}, "seebeck_coefficient_by_axis_microvolt_per_K": {"best conducting": {"300 K": [469, 274, 100, 28], "600 K": [554, 356, 170, 54], "900 K": [575, 410, 220, 77]}, "second": {"300 K": [468, 273, 100, -7], "600 K": [549, 351, 162, 9], "900 K": [539, 395, 202, 41]}, "third": {"300 K": [494, 303, 135, 39], "600 K": [603, 406, 217, 70], "900 K": [464, 458, 266, 96]}}, "conductivity_over_relaxation_time_1e18_per_ohm_m_s": {"300 K": [0.084, 0.83, 7.7, 43], "600 K": [0.074, 0.73, 6.8, 41], "900 K": [0.066, 0.63, 5.9, 38]}, "conductivity_over_relaxation_time_by_axis_1e18_per_ohm_m_s": {"best conducting": {"300 K": [0.2, 2.0, 19, 110], "600 K": [0.18, 1.8, 16, 100], "900 K": [0.16, 1.5, 14, 96]}, "second": {"300 K": [0.042, 0.42, 3.8, 16], "600 K": [0.036, 0.36, 3.3, 14], "900 K": [0.031, 0.29, 2.7, 13]}, "third": {"300 K": [0.0046, 0.046, 0.54, 6.9], "600 K": [0.0055, 0.055, 0.6, 6.5], "900 K": [0.007, 0.06, 0.62, 6.1]}}, "undoped_seebeck_coefficient_microvolt_per_K": {"600 K": -172, "900 K": -96}, "undoped_seebeck_coefficient_with_scattering_by_density_of_states_microvolt_per_K": {"600 K": -684, "900 K": -427}, "undoped_seebeck_coefficient_by_axis_microvolt_per_K": {"best conducting": {"600 K": -6, "900 K": -13}, "second": {"600 K": -322, "900 K": -172}, "third": {"600 K": -741, "900 K": -478}}, "undoped_conductivity_over_relaxation_time_1e18_per_ohm_m_s": {"600 K": 0.00062, "900 K": 0.022}, "undoped_conductivity_over_relaxation_time_by_axis_1e18_per_ohm_m_s": {"best conducting": {"600 K": 0.0012, "900 K": 0.046}, "second": {"600 K": 0.0004, "900 K": 0.013}, "third": {"600 K": 0.00025, "900 K": 0.0074}}, "undoped_carriers_of_each_sign_per_cm3": {"600 K": 3200000000000000.0, "900 K": 1.4e+17}, "fermi_level_below_the_valence_band_top_eV": {"300 K": [-0.07, -0.01, 0.09, 0.35], "600 K": [-0.21, -0.09, 0.06, 0.33], "900 K": [-0.36, -0.19, 0.01, 0.31]}, "conductivity_mass_in_electron_masses": {"300 K": [0.34, 0.34, 0.37, 0.65], "600 K": [0.38, 0.39, 0.41, 0.69], "900 K": [0.45, 0.45, 0.48, 0.73]}, "seebeck_mass_in_electron_masses": {"300 K": [0.83, 0.83, 0.78, 0.8], "600 K": [0.8, 0.8, 0.79, 0.84], "900 K": [0.81, 0.81, 0.81, 0.85]}, "highest_power_factor_over_relaxation_time_1e10_W_per_m_K2_s": {"300 K": 8.8, "600 K": 20, "900 K": 31}, "doping_at_that_power_factor_per_cm3": {"300 K": 5e+19, "600 K": 1e+20, "900 K": 2e+20}, "seebeck_coefficient_at_that_power_factor_microvolt_per_K": {"300 K": 153, "600 K": 156, "900 K": 159}, "gap_of_these_bands_eV": 0.91}, "structure": {"cell": {"a": 9.274, "b": 7.69, "c": 8.015, "beta": 102.48}, "sites": [["Zn", "4e", 0.0817, 0.2493, 0.3946], ["Zn", "4e", 0.3888, 0.6002, 0.2232], ["As", "4e", 0.067, 0.7442, 0.8924], ["As", "4e", 0.2377, 0.5127, 0.4329], ["As", "4e", 0.2434, 0.5082, 0.9364], ["As", "4e", 0.3852, 0.5759, 0.7194]], "relaxed_in": "r²SCAN", "starting_structure": "a measured one from the Crystallography Open Database"}, "ground_state": {"method": "r²SCAN", "program": "dft", "energy_above_hull_meV_per_atom": 0, "magnetic_order": "none"}, "notes_on_the_results": {"notes": ["The bands are r²SCAN's, corrected by a fit to HSE06's own levels at 35 k-points. Near the edges the fit misses a point that is left out of it by about 6 meV, on average.", "The bands have a gap of 0.91 eV, against a gap of 0.50 eV in r²SCAN with spin–orbit coupling. HSE06 was made self-consistent on a thin k-mesh, which can widen a narrow gap by about 0.05 eV.", "Within 0.3 eV of their top, the valence bands have maxima at Γ (one valley).", "The sums count the calculated bands' states within 1.2 eV of the band edges, with BoltzTraP2's limit on the Fermi function's argument (fd._FD_XMAX) set to 60. For the second set, our script finds the mean squared velocity at each energy in bins of 0.005 meV, on up to eight randomly shifted k-meshes.", "BoltzTraP2 interpolated the bands from 1,228 k-points that symmetry leaves distinct, and misses further points near the edges by about 1 meV. The crystal's lattice planes lie up to 9.1 Å apart, so each k-point near a band edge was put on a line of 12 across the zone, at right angles to those planes. As a check, the sums were repeated with lines of half as many, and with a Fourier series that is smoother from one line to the next, each time with other random shifts. That changes the given tables of Seebeck coefficients and conductivities by 2% or less, with a coefficient's size taken as at least 86 μV/K and at most 500.", "The undoped crystal's own electrons and holes change the coefficient by 10 μV/K or more up to 10¹⁸ per cm³ at 900 K, and the second set's often at heavier doping and lower temperature too. Those values hang on the gap, and on giving electrons and holes the same relaxation time.", "The undoped values hang on the gap, and the coefficient above all on the assumption that electrons and holes have the same relaxation time. At 600 K they hold only for a perfect crystal, since a real one's defects can outnumber so few carriers. At 300 K so few carriers cross the gap that they aren't given.", "The values without an axis are for grains of all orientations side by side. In so low a symmetry the axes are the conductivity's principal ones, which are found anew at each doping and temperature. It can conduct under 5% as well along the third as it does at best, so the coefficient there is of little use, and a few carriers of the other sign can set it.", "The remaining notes are on the crystal's structure and ground state.", "At its size, the gap in r²SCAN is typically 20 to 40% too narrow, by our tests, and can be under half the real one."]}, "run_times": {"this_property": ["r²SCAN+SOC single point with band energies, 33 runs (24 atoms, 36 k-points): from 43 s (bands at 5 k-points) to 5.7 min (bands at 48 k-points) on 16 vCPUs, summing to 75 min.", "Gaussian-process model of a hybrid's correction to the bands, 3 runs: 2 s each on 4 vCPUs (AMD EPYC), summing to 6 s.", "HSE06+SOC single point with band energies, 5 runs (24 atoms, 8 k-points, bands at 6 k-points, light settings): 4.5 to 5.7 min each on 32 vCPUs (AMD EPYC), summing to 26 min.", "BoltzTraP2, band interpolation and Boltzmann transport, 3 runs (24 atoms, 10 bands): from 19 s (1,228 irreducible k-points) to 43 s (1,087 irreducible k-points) on 4 vCPUs, summing to 1.7 min.", "BoltzTraP2, band interpolation and search for valleys (24 atoms, 10 bands, 418 irreducible k-points): 15 s on 4 vCPUs (Intel Xeon).", "Together these used 34 vCPU-hours."]}}